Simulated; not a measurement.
{"formula": "K2CePaSe4", "space_group": "P2/m", "property": "magnetic ground state among collinear orders", "method": {"name": "r²SCAN+rVV10", "program": "dft", "known_error": "On compounds of Ce, Yb and the actinides in our tests, it told rightly whether a magnet has a net moment or is an antiferromagnet in 29 of 41, and gave moments to 30 of 43 that have no magnetic order. Its competing phases and elements may have used any of our builds. Put on one zero, their energies agreed within 0.13 meV per atom in nine of ten, but about one magnetic run in fifty ended in another state."}, "notes": ["The moments are spins alone, and a site's is that within a sphere whose radius is about 0.4 of its atom's shortest bond.", "The values with spin–orbit coupling rest on a further run, with no atom moved and the spins started along c. All the others leave it out. A small change in Ce's spin doesn't show that the coupling matters little.", "The polarisation is averaged over about 0.1 eV.", "Few compounds of Pa have been made, so a missing competing phase is likelier than usual.", "r²SCAN leaves the 4f electron of trivalent Ce at the Fermi level, which can make an insulator a metal. A partly filled 4f shell has several states in r²SCAN, and a calculation can end in one that is up to 0.1 eV per atom above the lowest.", "A partly filled 5f shell has several states in r²SCAN, and a calculation can end in one that is up to 0.1 eV per atom above the lowest, with another gap and another ranking of the magnetic orders.", "The moments on protactinium are the spins alone, without the orbital moment, which opposes the spin and is usually as large or larger. The real moments on protactinium, and their order, may be quite different, or they may vanish.", "The fillings of the 5f orbitals in these states weren't compared, so some of the difference between them may not be a coupling of the spins.", "r²SCAN+rVV10 can give a metal moments that are too large, or that the real one lacks, and can choose the wrong order.", "The moment on Ce is the spin alone, without the orbital moment, which opposes the spin and is usually larger."], "caution": "Some of these results are doubtful; see the notes after them.", "values": {"magnetic_order": "ferromagnetic", "kind_of_order_is_decided_in_this_method": false, "net_moment_μB_per_formula_unit": 3.0, "magnetisation_T": 0.14, "site_moments_μB": {"Ce": 1.12, "Pa": 1.38}, "spin_polarisation_at_fermi_level_percent": 96, "with_spin_orbit": {"sizes_of_spin_moments_μB": {"Ce": 1.12, "Pa": 1.25}, "net_spin_moment_μB_per_formula_unit": 2.92}, "without_it_on_the_same_k_points": {"sizes_of_spin_moments_μB": {"Ce": 1.12, "Pa": 1.38}, "net_spin_moment_μB_per_formula_unit": 3.0}, "list_of_orders": [{"order": "spins opposed in none of the Pa–Pa pairs at 4.28 Å, none at 7.46 Å, all of the Ce–Ce pairs at 7.99 Å and none of the Ce–Pa pairs at 4.30 Å", "energy_meV_per_magnetic_atom": -23}, {"order": "spins opposed in none of the Pa–Pa pairs at 4.28 Å, all at 7.46 Å, all of the Ce–Ce pairs at 7.99 Å and half of the Ce–Pa pairs at 4.30 Å", "energy_meV_per_magnetic_atom": -11.2}, {"order": "spins opposed in none of the Pa–Pa pairs at 4.28 Å, all at 7.46 Å, none of the Ce–Ce pairs at 7.99 Å and half of the Ce–Pa pairs at 4.30 Å", "energy_meV_per_magnetic_atom": -10.6}, {"order": "Ce opposed to Pa (spins opposed in none of the Pa–Pa pairs at 4.28 Å, none at 7.46 Å, none of the Ce–Ce pairs at 7.99 Å and all of the Ce–Pa pairs at 4.30 Å)", "energy_meV_per_magnetic_atom": -0.2}, {"order": "parallel spins", "energy_meV_per_magnetic_atom": 0}, {"order": "spins opposed in all of the Pa–Pa pairs at 4.28 Å, all at 7.46 Å, none of the Ce–Ce pairs at 7.99 Å and half of the Ce–Pa pairs at 4.30 Å", "energy_meV_per_magnetic_atom": 26}]}, "structure": {"cell": {"a": 7.476, "b": 4.283, "c": 7.983, "beta": 108.07}, "sites": [["K", "1a", 0, 0, 0], ["K", "1e", 0.5, 0.5, 0], ["Ce", "1f", 0, 0.5, 0.5], ["Pa", "1g", 0.5, 0, 0.5], ["Se", "2m", 0.2453, 0, 0.716], ["Se", "2n", 0.268, 0.5, 0.2858]], "relaxed_in": "r²SCAN+rVV10", "starting_structure": "a calculated one from the Alexandria database"}, "ground_state": {"method": "r²SCAN+rVV10", "program": "dft", "energy_above_hull_meV_per_atom": 27}, "notes_on_the_results": {"notes": ["By their coarse meshes of k-points, the list's energies can be several meV off.", "The magnetic order is undecided, since the lowest states are too close to rank with confidence. One of them has a net moment of 0.9 μB per formula unit, and the values are for another.", "This is the lowest state found from 11 collinear starts. The list's distances and energies, per Ce or Pa atom, are from rougher runs with fewer k-points, on the structure relaxed from parallel spins. With the full k-points, and relaxed only where that promised a gain, the best other state lies 24 meV per Ce or Pa atom higher. The list leaves out further states, from −2.4 up.", "The list's differences are far larger than the final runs', so its states probably have other fillings of the orbitals, and those differences aren't couplings of the spins.", "The minority spin has a gap of 2.68 eV, with the Fermi level within 0.05 eV of its upper edge. r²SCAN puts the filled 5f levels of protactinium too high and the empty ones too low, which can close a gap, and then makes its magnetic order and spin polarisation unreliable.", "Spin–orbit coupling takes the ground state's density of states at the Fermi level from 0.36 to 0.44 per eV per atom."]}}